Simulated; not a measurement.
{"formula": "Y6Au2S", "space_group": "P2_1/c", "property": "Bader charges", "method": {"name": "r²SCAN, with Bader's analysis of the density", "program": "our DFT code", "known_error": "In our tests on over 100 crystals, our DFT code's and VASP's mean charges of an element differed by 0.01 e in the median, and by about 0.3 e at most, in perchlorates, where our DFT code's match a calculation with all the electrons."}, "notes": ["Sites are numbered by element in the order of the structure's list, and are given only where an element's atoms differ by 0.05 e or more.", "A Bader charge is not an oxidation state: in a salt it's usually smaller, and in an alloy it also counts how the atoms share the space.", "Our own script averages the atoms' charges, and gives any maximum of the density on a bond between two like atoms of a non-metal or metalloid to those atoms.", "Electrons between the atoms, as in an electride, count as an atom's unless the density has a maximum there.", "The values leave out spin–orbit coupling."], "caution": "The crystal's structure or ground state is in some doubt; see the notes after the results.", "values": {"mean_charges_e": {"Y": 1.24, "Au": -2.84, "S": -1.76}, "charges_of_unlike_sites_e": {"Y1": 1.36, "Y2": 1.05, "Y3": 1.31}, "mean_basin_volumes_Å3": {"Y": 22.2, "Au": 42.7, "S": 26.5}}, "structure": {"cell": {"a": 6.599, "b": 7.321, "c": 11.856, "beta": 121.17}, "sites": [["Y", "4e", 0.1096, 0.0353, 0.2546], ["Y", "4e", 0.2386, 0.6732, 0.0656], ["Y", "4e", 0.396, 0.1934, 0.0657], ["Au", "4e", 0.3202, 0.1087, 0.762], ["S", "2a", 0, 0, 0]], "relaxed_in": "r²SCAN", "starting_structure": "a calculated one from the Alexandria database"}, "ground_state": {"method": "r²SCAN", "program": "our DFT code", "energy_above_hull_meV_per_atom": 27, "magnetic_order": "ferromagnetic", "kind_of_order_is_decided_in_this_method": false}, "notes_on_the_results": {"notes": ["The remaining notes are on the crystal's structure and ground state.", "DFT often gives a metal weak moments that the real one lacks, so this one's may not be real."]}, "run_times": {"this_property": ["Our DFT code, r²SCAN single point with Bader charges (18 atoms, 200 k-points, spin-polarised): 2.1 min on 16 vCPUs (Intel Xeon)."]}}